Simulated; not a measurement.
{"defect": "a dangling bond on N, backed by three Ga", "passivant": "S in place of the N", "place": "1.2 Å into the GaN from interface 2, the N face, (000-1), of GaN under Al₂O₃", "stack": "Al₂O₃ on GaN(0001)", "series": ["one dangling bond's passivants (at H166, a dangling bond on N, backed by three Ga) in a stack of Al₂O₃ on GaN(0001), by the passivant", "S in place of the N on the dangling bonds in a stack of Al₂O₃ on GaN(0001)", "S in place of the X (X is the site's own atom), at the dangling bond that H166 leaves in a stack of Al₂O₃ on Al₀.₂₅Ga₀.₇₅N(0001), and in stacks of the same bonding, by the channel's share of Al"], "model": "The clean cell has 285 atoms and is 11.5 × 11.5 Å in the plane. It repeats 13 Å of GaN and 11 Å of amorphous Al₂O₃, with no vacuum. The cell is a periodic stack of 13 Å of GaN(0001), at its own r²SCAN lattice in the plane, and 11 Å of amorphous Al₂O₃, of about 3.2 g/cm³. The channel's two faces have 14 Ga–O, 12 N–Al, 3 N–H and 1 Ga–H bonds. The film has just enough oxygen to close every shell. The learned potentials NEP89 and PET-MAD melted the film and cooled it over about 110 ps, with restraints that kept the faces' chosen bonds, the layers and a small dipole, and hindered its crystallising. It was chosen from several such quenches for a clean gap and a weak field in the channel, in r²SCAN. r²SCAN made and undid 24 defects in it, to let it settle, and relaxed its atoms and its period. A real interface has many local structures, and this is only one model. The disorder of so small a cell leaves a built-in field of about 0.9 V/nm in the film, in HSE06, which shifts its levels with depth. The Al₂O₃ has partly ordered, following the crystal, with its O in five planes, so it is no true glass, though its band edges are taken as the glass's.", "method": "Plane-wave PAW DFT in our DFT code, with waves that fade out about a cutoff of 510 eV and end at 561, the one k-point (¼, ¼, ¼) and 0.01 eV of Gaussian smearing. The meta-GGA r²SCAN and the screened hybrid HSE06 each relaxed all the atoms, at a fixed lattice. The learned potential PET-MAD, which knows no charge, relaxed 11 starts of the bare defect and 17 with the passivant, and proposed their forms. Rough neutral single points, and then the relaxed states' orbitals, suggested which charges could be stable with the Fermi level between about -1.5 and 4.0 eV on HSE06's scale below. No charge past ±4 was tried, nor past ±2 in a cell that differs from the clean one only by an O atom or an added H. r²SCAN relaxed the likeliest forms, and any that were built by rule, with the charge +3, +2, +1, 0 or −1 when bare and +2, +1 or 0 with the passivant. HSE06 relaxed the lowest of them, and further starts. Each charge's lowest state was then solved again with a free spin and a search for lower electronic states. A charge counts only if it stays at the defect, and its periodic images are removed by this study's own solution of Komsa and Pasquarello's model for layered dielectrics. The single points are only of the charges that HSE06 holds. So small a cell can't show a shallow level. A layer's band edges are calculated apart, in the same functional on a k-mesh, and lined up by the potential at its inner atoms. They are the bulk material's, and lack a thin layer's confinement, though a monolayer's are those of the lone sheet. A crystal's have r²SCAN's shift from spin–orbit coupling, which nothing else has, and a glass's lie in the tails of its bands. No energy has vibrations or temperature.", "known_errors": "Against 10 measured activation energies of H₂'s reaction with dangling bonds and of the H's loss, with zero-point terms, HSE06 was 0.35 eV off on average (16% of their size). That missed our marks, but beat predicting no change between like cases. The others' mean misses were: HISS 0.36 eV (17%), r²SCAN 0.39 eV (18%). At the Si and Ge of a channel, its barriers counted from H₂ in the gas were on average 0.33 eV too low (21%), and its energies to free an H atom 0.48 eV too high (18%). Some of the measured barriers count from H₂ dissolved in the oxide, which could move that first error by 0.1 eV (6%) either way. Those are all in Si, SiGe, SiC or SiO₂, and no other material's, passivant's or step's energy was checked. r²SCAN's anharmonic X–H stretches were on average 2.6% from 12 measured ones, some of them on free surfaces. That failed our check, as it did no better between like cases than predicting no change. Against 10 measured levels of dangling bonds at Si and SiC under SiO₂, HSE06 was 0.58 eV off on average (28% of the gap). That failed our check, as it did no better between like cases than predicting no change. On Si its +1/0 levels were on average 0.31 eV too low (28%), and its 0/−1 levels 0.13 eV too high (12%). On SiC those of a C adatom over a second-layer C, which may not be the measured centre, were 2.01 eV too high (62%). On the hollow site, which was tried afterwards, its +1/0 level was 0.43 eV too low (13%), and its 0/−1 level 0.92 eV too high (28%). Against 46 measured levels of main-group defects in bulk crystals, placed in the middle of such stacks' channels, HSE06 gave a value for 43, and was 0.13 eV off on average (7% of the gap). That missed our marks, but beat predicting no change between like cases. Against 24 measured levels of transition metals placed likewise, HSE06 was 0.18 eV off on average (13% of the gap). That passed our check. Against 9 measured levels in insulators, which are less surely assigned, HSE06 gave a value for 7, and was 0.54 eV off on average (8% of the insulator's calculated gap), mostly too low. That missed our marks, but beat predicting no change between like cases. Against 36 measured valence offsets at insulators, HSE06 was 0.73 eV off on average (36% of their size), mostly too low. That missed our marks, but beat predicting no change between like cases. HSE06's isotropic hyperfine couplings were a median of 22% from 9 measured ones. That missed our marks, but beat predicting no change between like cases. This stack's HSE06 barrier for holes from GaN into amorphous Al₂O₃, at its (0001) face, is 0.65 eV (60%) under the median of 5 laboratories' measurements, which span 1.4 eV. This stack's HSE06 barrier for holes from GaN into amorphous Al₂O₃, at its (000-1) face, is 0.56 eV (28%) under one laboratory's measurement. This stack's HSE06 barrier for electrons from GaN into amorphous Al₂O₃, at its (0001) face, is 0.40 eV (18%) under one laboratory's measurement. A 4×4 k-mesh moved r²SCAN's formation energies of seven defects by up to 0.03 eV (about 1%) in a stack on Si that is 12 Å wide, and a Si vacancy's by 0.18 eV (about 5%) in one of 11 Å. The search for forms had one round unless the method says two, and it can miss a lower one, above all in a glass. After one round, a harder search put some charge over 0.1 eV lower in r²SCAN in 18 of 70 random defects, by 0.55 eV on average (19% of those formation energies) and up to 1.3. After two, a third round did so in 8 of 50 others, by 0.47 eV on average (23% of those formation energies) and up to 1.0. A state with fewer than two unpaired electrons had our DFT code's light search for lower electronic states, and its standard one lowered none of 180 such states. In 139 defects, VASP's r²SCAN levels on the same structures differed by 0.02 eV on average (0.8% of the first layer's HSE06 gap). In 73 cases drawn at random, a wider search from another seed found a passivated form over 0.1 eV lower in r²SCAN for 21, by up to 3.44 eV (74% of its binding energy). In 69 cases, VASP's r²SCAN binding energy on the same structures differed by 0.03 eV on average (0.5%).", "notes": ["With the passivant: Other charges were tried only in r²SCAN, which gave none that HSE06 took up. This cell can't show a shallow level."], "conventions": "Edges, levels and orbitals count from each functional's own valence edge of GaN, where that layer comes nearest to the bare defect. A built-in field makes that edge vary with depth, which moves any energy that changes the charge. A binding energy is what it takes to remove the passivant, and a reaction energy is negative where passivation gives energy off. A solid element has its r²SCAN structure, a dense k-mesh, and no spin unless it's Cr, Mn, Fe, Co or Ni. An energy at an edge or at mid-gap has the Fermi level there in GaN, and each defect in its lowest held charge. Atoms keep their numbers in the clean stack, added ones follow those, and z runs across the layers. Each near atom is at its periodic image nearest the defect, so a bond may cross the cell's edge. An IAO charge is an atom's charge in our DFT code's intrinsic atomic orbitals.", "band_edges_eV": {"HSE06": {"GaN": {"valence": 0.0, "conduction": 3.21}, "amorphous Al₂O₃": {"valence": -1.45, "conduction": 3.99}}, "HISS": {"GaN": {"valence": 0.0, "conduction": 4.06}, "amorphous Al₂O₃": {"valence": -1.72, "conduction": 4.79}}, "TASK": {"GaN": {"valence": 0.0, "conduction": 3.11}, "amorphous Al₂O₃": {"valence": -1.28, "conduction": 4.83}}, "r²SCAN": {"GaN": {"valence": 0.0, "conduction": 2.36}, "amorphous Al₂O₃": {"valence": -1.18, "conduction": 3.19}}, "G₀W₀ from HSE06, in the bulk crystal, on HSE06's scale, with no like correction to the defect's levels": {"known_error": "G₀W₀'s edges aren't shown to be better than the hybrids'. It has no vertex terms or vibrations, its gap of Si is 1.41 eV, or 26% over the 1.12 measured at room temperature, and a start from r²SCAN made seven crystals' gaps 6 to 15% narrower.", "GaN": {"valence": -0.8, "conduction": 3.11}}}, "reaction_energy_at_mid-gap_eV": {"exchanging atoms with orthorhombic S₈ and N₂ molecules": {"HSE06": -1.91, "HISS": -1.98, "r²SCAN": -1.63}}, "effect on the gap of GaN": {"bare, it has a deep level in the gap; with the passivant, it is neutral across the gap": ["HSE06", "HISS", "r²SCAN"]}, "lowest_held_charges_as_the_Fermi_level_rises_through_that_gap": {"bare": {"HSE06": ["0", "−1"], "HISS": ["0", "−1"], "TASK": ["0", "−1"], "r²SCAN": ["0", "−1"]}, "passivated": {"HSE06": ["0"], "HISS": ["0"], "r²SCAN": ["0"]}}, "charge_transition_levels_eV": {"bare": {"0/−1": {"HSE06": 1.28, "HISS": 1.72, "TASK": 0.7, "r²SCAN": 0.75}}, "passivated": "No deep level was found."}, "agreement_of_the_functionals": {"all_give_the_reaction_with_the_elements_one_sign": true, "all_give_one_effect_on_the_gap": true}, "bare_at_mid-gap_in_HSE06": [{"charge": "−1", "net_spin_moment_mu_B": 0, "atoms": [{"atom": "N1", "bonds_angstrom": {"Ga17": 1.864, "Ga16": 1.866, "Ga28": 1.871}, "bond_angles_degrees": [111.5, 113.4, 113.9], "iao_charge": -0.92, "iao_charge_in_the_clean_stack": -0.82}], "largest_move_of_a_host_atom_angstrom": {"within 5 Å": 0.09, "beyond": 0.06}, "localised_orbitals": [{"eV": 0.74, "spin": "both", "filling": 1.0, "share_on_the_near_atoms": 0.91, "largest_shares": {"N1": 0.63}}], "included_correction_for_periodic_images_eV": 0.11}], "passivated_in_HSE06": [{"charge": "0", "net_spin_moment_mu_B": 0, "atoms": [{"atom": "S286", "bonds_angstrom": {"Ga17": 2.264, "Ga16": 2.273, "Ga28": 2.281}, "bond_angles_degrees": [98.3, 100.4, 100.5], "iao_charge": -0.2}], "new_bonds_angstrom": {"Ga16–S286": 2.27, "Ga17–S286": 2.26, "Ga28–S286": 2.28}, "largest_move_of_a_host_atom_angstrom": {"within 5 Å": 0.13, "beyond": 0.04}, "included_correction_for_periodic_images_eV": 0.0, "near_atoms_angstrom": {"S286": [0.0, 0.0, 0.0], "Ga17": [1.95, 0.54, 1.01], "Ga16": [-0.42, -1.94, 1.11], "Ga28": [-1.43, 1.41, 1.08], "O210": [-2.24, -0.69, -1.99], "O190": [0.55, 2.39, -2.07], "O254": [1.63, -1.64, -2.26], "N10": [-3.12, 0.78, 0.43], "N15": [-2.24, -2.29, 0.59], "N3": [2.22, 2.35, 0.39], "N2": [3.15, -0.82, 0.28], "N5": [0.93, -3.12, 0.35], "N13": [-0.87, 3.15, 0.44], "Al259": [-2.28, -2.3, -1.23], "N32": [1.8, 0.52, 2.97], "N43": [-1.31, 1.3, 3.02], "N31": [-0.41, -1.79, 3.04]}}], "charges_tried_and_not_held_with_the_passivant": {"r²SCAN": {"+2": "a hole lay in the stack's own filled states, wholly or in part", "+1": "a hole lay in the stack's own filled states, wholly or in part"}}, "run_times": ["r²SCAN relaxation in our DFT code, 8 runs (284 to 285 atoms): 74 to 431 s each on 16 vCPUs (AMD EPYC).", "search of the defect's forms with the learned potential PET-MAD, 2 runs (284 atoms): 165 to 179 s each on 16 vCPUs (AMD EPYC, Intel Xeon).", "r²SCAN single point with a search for lower states in our DFT code (285 atoms): 141 s on 16 vCPUs (AMD EPYC).", "r²SCAN rough single points on the proposed forms in our DFT code, 3 runs (284 atoms): 47 to 527 s each on 16 vCPUs (AMD EPYC, Intel Xeon).", "r²SCAN single point with a search for lower states in our DFT code, 2 runs (284 atoms): 13 to 14 s each on one H200.", "HSE06 relaxation in our DFT code (285 atoms): 342 s on 16 vCPUs (AMD EPYC).", "HSE06 single point with a search for lower states in our DFT code (285 atoms): 611 s on 32 vCPUs (AMD EPYC).", "HSE06 relaxation in our DFT code, 3 runs (284 atoms): 20 to 39 s each on one H200.", "HSE06 single point with a search for lower states in our DFT code, 3 runs (284 atoms): 42 to 45 s each on one H200.", "HISS single point with a search for lower states in our DFT code, 2 runs (284 atoms): 64 to 68 s each on one H200.", "HISS single point with a search for lower states in our DFT code (285 atoms): 607 s on 32 vCPUs (AMD EPYC).", "TASK single point with a search for lower states in our DFT code, 3 runs (284 to 285 atoms): 132 to 240 s each on 16 vCPUs (AMD EPYC).", "r²SCAN relaxation in our DFT code, 4 runs (284 atoms): 18 to 33 s each on one H100.", "r²SCAN single point with a search for lower states in our DFT code (284 atoms): 13 s on one H100.", "HSE06 relaxation in our DFT code (284 atoms): 22 s on one H100.", "HSE06 single point with a search for lower states in our DFT code (284 atoms): 43 s on one H100.", "HISS single point with a search for lower states in our DFT code (284 atoms): 68 s on one H100."]}